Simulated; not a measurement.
{"formula": "Y5GaS4", "space_group": "I4/m", "property": "band gap", "method": {"name": "HSE06, without phonons or spin–orbit coupling", "program": "dft", "known_error": "In our tests HSE06 closed several narrow gaps, of up to 0.3 eV, and an optical one of 0.75 eV. A zero can also be false where the real crystal has a lower symmetry."}, "notes": ["The calculation keeps the crystal's symmetry, so it could miss a gap that needs orbitals or charges to order, or atoms to pair."], "values": {"band_gap_eV": 0.0}, "structure": {"cell": {"a": 8.891, "c": 5.604}, "sites": [["Y", "2a", 0, 0, 0], ["Y", "8h", 0.2008, 0.4002, 0], ["Ga", "2b", 0, 0, 0.5], ["S", "8h", 0.0995, 0.6975, 0]], "relaxed_in": "r²SCAN", "starting_structure": "a calculated one from the Alexandria database"}, "ground_state": {"method": "r²SCAN", "program": "dft", "energy_above_hull_meV_per_atom": 0, "band_gap_eV": 0.0, "magnetic_order": "none"}, "run_times": {"this_property": ["HSE06 single point with band energies (10 atoms, 81 k-points, bands at 6 k-points): 2.0 min on 16 vCPUs (AMD EPYC)."]}}